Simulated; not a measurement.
{"formula": "B6P", "space_group": "R-3m", "property": "an insulator's gap by self-consistent GW, the same whatever the starting functional", "method": {"name": "QSGW, starting from the crystal as relaxed in r²SCAN", "program": "VASP 6.6.1; our DFT code", "as_run": ["QSGW, by VASP on top of our DFT code's G₀W₀, on the structure that r²SCAN relaxed in our DFT code, without spin–orbit coupling or phonons. Starting from HSE06, the levels and orbitals are iterated in both G and the screening."], "by_quantity": ["band gap, least direct gap: QSGW"], "in_general": "Quasiparticle self-consistent GW iterates the levels and orbitals until they reproduce themselves, so it doesn't depend on the starting functional. Its screening lacks the attraction between electrons and holes and is too weak, so its gaps were 0.55 eV wider than measured ones on average over 154 crystals (Großmann and colleagues, 2025). Spin–orbit coupling and phonons, which both narrow gaps, are left out. Our DFT code calculates the first step and VASP the further cycles. Our own scripts extrapolate the first step in plane waves and k-points, add the cycles' change, corrected for their coarse mesh, and interpolate onto denser bands."}, "notes": ["QSGW, by VASP on top of our DFT code's G₀W₀, on the structure that r²SCAN relaxed in our DFT code, without spin–orbit coupling or phonons. Starting from HSE06, the levels and orbitals are iterated in both G and the screening."], "structure": {"cell": {"a": 5.98, "c": 11.829}, "sites": [["B", "18h", 0.1046, 0.8954, 0.3826], ["B", "18h", 0.1555, 0.8445, 0.5284], ["P", "6c", 0, 0, 0.0949]], "relaxed_in": "r²SCAN", "starting_structure": "a calculated one from the Materials Project"}, "values": {"band_gap_by_QSGW_in_eV": 3.66, "least_direct_gap_by_QSGW_in_eV": 3.99}, "notes_on_the_results": {"notes": ["Band gap by QSGW: 3.66 eV, indirect, from the zone-boundary point k = (0, 0, 1.5) to the zone-boundary point k = (0.5, 0, 0.5). The least direct gap is 3.99 eV, at the zone-boundary point k = (0.5, 0, 0.5). Here k is in the reciprocal axes of the conventional cell.", "Between the two edge states HSE06 gives a gap of 3.22 eV, one step of GW from it gives 3.51 and QSGW gives 3.66."], "on_the_method": {"caveats": ["The numerical error is about ±0.17 eV, its largest part from interpolating between the mesh's k-points."], "uncertainty_of_the_calculation": {"band gap": "0.17 eV"}}}, "run_times": {"this_calculation": ["Our DFT code, G₀W₀@HSE06 quasiparticle energies with their ground state, 2 runs (14 atoms, 300 bands, 100 eV screening cutoff): 17 s (32 k-points) and 30 s (4×4×4 k-mesh) on 4 vCPUs (AMD EPYC).", "Our DFT code, G₀W₀@r²SCAN quasiparticle energies with their ground state, 3 runs (14 atoms, 4 k-points): from 4 s (300 bands, 100 eV screening cutoff) to 11 s (1,185 bands, 260 eV screening cutoff) on 4 vCPUs (AMD EPYC), summing to 21 s.", "Our DFT code, G₀W₀@r²SCAN quasiparticle energies with their ground state (14 atoms, 4 k-points, 2,241 bands, 400 eV screening cutoff): 13 s on 16 vCPUs (AMD EPYC).", "Our DFT code, r²SCAN single point with band energies (14 atoms, 80 k-points, bands at 8 k-points): 3 s on 4 vCPUs (AMD EPYC)."]}}